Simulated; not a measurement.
{"material": "In₂Se₃-oct on Cu₂WS₄", "family": "stacked monolayers of unlike semiconductors", "design": {"first": "Cu2WS4", "second": "In2Se3-oct"}, "what": "The band offsets of one monolayer on another. The barrier for an electron is the second sheet's conduction edge less the first's, and for a hole the first's valence edge less the second's. Where a sheet's two faces are of different elements, the one named last faces the other sheet. A polar sheet's free structure may be given either way up. No sheet's stability was tested. Structures are Cartesian, in Å.", "method": "Each free sheet is relaxed in r²SCAN+rVV10 within its structure type, after a rough relaxation in PBEsol. Its band edges against the vacuum are HSE06's, with r²SCAN's shift by spin–orbit coupling. A slightly strained common cell, relaxed in r²SCAN+rVV10, adds the dipole that joining makes. It stands for a twisted or incommensurate stack, on which the spacing and binding depend. The sheets' mixing of states and screening of each other are left out, as are excitons, and an alloy is one ordered cell. All is in VASP, without spin polarisation.", "check_against_measurements": {"summary": "No barrier for electrons was scored against a measurement in this family. Five between dichalcogenides of Mo, W or Pt were missed by 0.07 eV on average (Baranowski 2017, Li 2021, Catanzaro 2023, Zhao 2024, Zhang 2025). The one that was found for another sheet, from MoS₂ into BN, is converted from two measurements for holes that disagree (Xing 2020, Huberich 2026), and the calculation is 1.3 eV under their mean. The barrier for holes failed its check, mostly through doubtful measurements that it missed by up to 2.8 eV, as from WSe₂ into SnS₂ (Zribi 2019). It was 0.4 to 0.5 eV too small into BN from three dichalcogenides (Ulstrup 2019, Sushko 2020, Magorrian 2022), and 0.4 too large from MoSe₂ into PbI₂ (Xiao 2020). From WS₂ into GaS it is 0.97 eV, against 0.58 for stoichiometric GaS and 0.92 for a sulphur-poor film (Lu 2021). The least change below is a guess from those misses. No binding energy was checked.", "properties": {"barrier for electrons": {"bar": "unchecked", "least_change_taken_as_resolved": "0.6 eV"}}, "failed": {"barrier for holes": "an error in a change of 1.12 eV, against a bar of 0.35 and 1.07 for predicting no change, mostly through three doubtful measurements among nine"}}, "caution": "Some of these results are doubtful; see the notes after them.", "first": {"name": "Cu2WS4", "formula": "Cu2WS4", "structure_type": "tetrahedra that share edges", "edges_against_the_facing_vacuum_eV": {"r2SCAN": {"valence": -5.864, "conduction": -4.085}, "HSE06": {"valence": -6.38, "conduction": -3.859}, "HSE06_with_spin_orbit_shift": {"valence": -6.376, "conduction": -3.891}}, "edges_in_this_cell's_zone": ["0.82 Å⁻¹ from Γ", "0.06 Å⁻¹ from Γ"], "gap_eV": 2.485, "least_direct_gap_eV": 2.894, "vacuum_rise_from_far_to_facing_side_eV": 0.0, "before_relaxing": {"symbols": ["Cu", "S", "S", "W", "S", "S", "Cu"], "cell": [[5.444, 0.0, 0.0], [0.0, 5.444, 0.0], [0.0, 0.0, 16.394408]], "positions": [[2.722, 0.0, 8.197204], [1.296216, 1.296216, 7.0], [4.147784, 1.296216, 9.394408], [0.0, 0.0, 8.197204], [1.296216, 4.147784, 9.394408], [4.147784, 4.147784, 7.0], [0.0, 2.722, 8.197204]]}, "relaxed": {"symbols": ["Cu", "S", "S", "W", "S", "S", "Cu"], "cell": [[5.394878, 0.0, 0.0], [0.0, 5.394878, 0.0], [0.0, 0.0, 16.58232]], "positions": [[2.697439, 0.0, 8.29116], [1.288428, 1.288428, 7.0], [4.10645, 1.288428, 9.58232], [0.0, 0.0, 8.29116], [1.288428, 4.10645, 9.58232], [4.10645, 4.10645, 7.0], [0.0, 2.697439, 8.29116]]}}, "second": {"name": "In2Se3-oct", "formula": "In2Se3", "structure_type": "the polar α form, whose octahedral In is nearer the other sheet for oct, and whose tetrahedral In for tet", "edges_against_the_facing_vacuum_eV": {"r2SCAN": {"valence": -6.705, "conduction": -5.499}, "HSE06": {"valence": -6.989, "conduction": -5.432}, "HSE06_with_spin_orbit_shift": {"valence": -6.934, "conduction": -5.43}}, "edges_in_this_cell's_zone": ["Γ", "Γ"], "gap_eV": 1.504, "least_direct_gap_eV": 1.504, "vacuum_rise_from_far_to_facing_side_eV": 1.433, "before_relaxing": {"symbols": ["Se", "In", "Se", "In", "Se"], "cell": [[4.0348, 0.0, 0.0], [-2.0174, 3.494239, 0.0], [0.0, 0.0, 20.217328]], "positions": [[0.0, 0.0, 7.0], [0.0, 2.329493, 8.199109], [0.0, 2.329493, 10.819109], [2.0174, 1.164746, 12.018218], [0.0, 0.0, 13.217328]]}, "relaxed": {"symbols": ["Se", "In", "Se", "In", "Se"], "cell": [[4.032916, 0.0, 0.0], [-2.016458, 3.492607, 0.0], [0.0, 0.0, 20.744168]], "positions": [[0.0, 0.0, 7.0], [-0.0, 2.328405, 8.237844], [-0.0, 2.328405, 10.748834], [2.016458, 1.164202, 12.42927], [0.0, 0.0, 13.744168]]}}, "alignment": "type II, with electrons in In₂Se₃-oct and holes in Cu₂WS₄, 1.00 eV apart", "barriers_from_first_into_second_eV": {"electron": -1.483, "hole": 0.502}, "stack": {"principal_strains": [[0.0091, -0.0243], [0.0262, -0.0088]], "spacing_A": 3.277, "rigid_binding_meV_per_A2": 11.97, "rise_of_second_sheet_by_the_dipole_eV": 0.056, "before_relaxing": {"symbols": ["Cu", "S", "S", "W", "S", "S", "Cu", "Cu", "S", "S", "W", "S", "S", "Cu", "Cu", "S", "S", "W", "S", "S", "Cu", "Cu", "S", "S", "W", "S", "S", "Cu", "Cu", "S", "S", "W", "S", "S", "Cu", "Cu", "S", "S", "W", "S", "S", "Cu", "Se", "In", "Se", "In", "Se", "Se", "In", "Se", "In", "Se", "Se", "In", "Se", "In", "Se", "Se", "In", "Se", "In", "Se", "Se", "In", "Se", "In", "Se", "Se", "In", "Se", "In", "Se", "Se", "In", "Se", "In", "Se", "Se", "In", "Se", "In", "Se", "Se", "In", "Se", "In", "Se", "Se", "In", "Se", "In", "Se", "Se", "In", "Se", "In", "Se", "Se", "In", "Se", "In", "Se"], "cell": [[12.081043, 0.0, 0.0], [4.428536, 14.231148, 0.0], [0.0, 0.0, 26.665488]], "positions": [[9.361923, 10.673361, 8.29116], [11.215654, 10.159918, 7.0], [8.726596, 8.920975, 9.58232], [11.744475, 11.85929, 8.29116], [12.548087, 7.682031, 9.58232], [10.059028, 6.443088, 7.0], [13.019893, 9.487432, 8.29116], [4.59682, 8.301503, 8.29116], [6.450551, 7.78806, 7.0], [3.961492, 6.549117, 9.58232], [6.979372, 9.487432, 8.29116], [7.782983, 5.310173, 9.58232], [5.293925, 4.07123, 7.0], [8.254789, 7.115574, 8.29116], [7.147656, 3.557787, 8.29116], [9.001386, 3.044344, 7.0], [6.512328, 1.805401, 9.58232], [9.530207, 4.743716, 8.29116], [10.333819, 0.566457, 9.58232], [12.273296, 13.558662, 7.0], [10.805625, 2.371858, 8.29116], [11.912759, 5.929645, 8.29116], [1.685447, 5.416202, 7.0], [11.277431, 4.177259, 9.58232], [2.214268, 7.115574, 8.29116], [3.01788, 2.938315, 9.58232], [0.528821, 1.699372, 7.0], [3.489686, 4.743716, 8.29116], [2.382552, 1.185929, 8.29116], [4.236283, 0.672486, 7.0], [6.17576, 13.664691, 9.58232], [4.765104, 2.371858, 8.29116], [9.997251, 12.425747, 9.58232], [7.508193, 11.186804, 7.0], [6.040522, -0.0, 8.29116], [14.127027, 13.045219, 8.29116], [3.899715, 12.531776, 7.0], [13.491699, 11.292833, 9.58232], [0.0, 0.0, 8.29116], [5.232147, 10.053889, 9.58232], [2.743089, 8.814946, 7.0], [5.703954, 11.85929, 8.29116], [6.651663, 10.843361, 19.665488], [8.63171, 9.657432, 18.427644], [8.63171, 9.657432, 15.916654], [6.584742, 8.471503, 14.236218], [6.651663, 10.843361, 12.92132], [10.678677, 10.843361, 19.665488], [12.658724, 9.657432, 18.427644], [12.658724, 9.657432, 15.916654], [10.611757, 8.471503, 14.236218], [10.678677, 10.843361, 12.92132], [14.705691, 10.843361, 19.665488], [4.604696, 9.657432, 18.427644], [4.604696, 9.657432, 15.916654], [14.638771, 8.471503, 14.236218], [14.705691, 10.843361, 12.92132], [4.537775, 7.285574, 19.665488], [6.517822, 6.099645, 18.427644], [6.517822, 6.099645, 15.916654], [4.470855, 4.913716, 14.236218], [4.537775, 7.285574, 12.92132], [8.564789, 7.285574, 19.665488], [10.544837, 6.099645, 18.427644], [10.544837, 6.099645, 15.916654], [8.497869, 4.913716, 14.236218], [8.564789, 7.285574, 12.92132], [12.591804, 7.285574, 19.665488], [2.490808, 6.099645, 18.427644], [2.490808, 6.099645, 15.916654], [12.524883, 4.913716, 14.236218], [12.591804, 7.285574, 12.92132], [2.423888, 3.727787, 19.665488], [4.403935, 2.541858, 18.427644], [4.403935, 2.541858, 15.916654], [2.356967, 1.355929, 14.236218], [2.423888, 3.727787, 12.92132], [6.450902, 3.727787, 19.665488], [8.430949, 2.541858, 18.427644], [8.430949, 2.541858, 15.916654], [6.383981, 1.355929, 14.236218], [6.450902, 3.727787, 12.92132], [10.477916, 3.727787, 19.665488], [12.457964, 2.541858, 18.427644], [12.457964, 2.541858, 15.916654], [10.410996, 1.355929, 14.236218], [10.477916, 3.727787, 12.92132], [0.31, 0.17, 19.665488], [6.718583, 13.215219, 18.427644], [6.718583, 13.215219, 15.916654], [4.671615, 12.02929, 14.236218], [0.31, 0.17, 12.92132], [4.337014, 0.17, 19.665488], [10.745598, 13.215219, 18.427644], [10.745598, 13.215219, 15.916654], [8.69863, 12.02929, 14.236218], [4.337014, 0.17, 12.92132], [8.364029, 0.17, 19.665488], [14.772612, 13.215219, 18.427644], [14.772612, 13.215219, 15.916654], [12.725644, 12.02929, 14.236218], [8.364029, 0.17, 12.92132]]}, "relaxed": {"symbols": ["Cu", "S", "S", "W", "S", "S", "Cu", "Cu", "S", "S", "W", "S", "S", "Cu", "Cu", "S", "S", "W", "S", "S", "Cu", "Cu", "S", "S", "W", "S", "S", "Cu", "Cu", "S", "S", "W", "S", "S", "Cu", "Cu", "S", "S", "W", "S", "S", "Cu", "Se", "In", "Se", "In", "Se", "Se", "In", "Se", "In", "Se", "Se", "In", "Se", "In", "Se", "Se", "In", "Se", "In", "Se", "Se", "In", "Se", "In", "Se", "Se", "In", "Se", "In", "Se", "Se", "In", "Se", "In", "Se", "Se", "In", "Se", "In", "Se", "Se", "In", "Se", "In", "Se", "Se", "In", "Se", "In", "Se", "Se", "In", "Se", "In", "Se", "Se", "In", "Se", "In", "Se"], "cell": [[12.081043, 0.0, 0.0], [4.428536, 14.231148, 0.0], [0.0, 0.0, 26.60428]], "positions": [[9.359228, 10.675858, 8.29437], [11.20075, 10.13098, 7.012763], [8.702218, 8.940886, 9.629451], [11.738511, 11.864866, 8.311891], [12.565432, 7.684286, 9.584093], [10.061017, 6.482811, 7.012342], [13.026396, 9.498917, 8.282097], [4.5991, 8.288821, 8.294607], [6.44307, 7.750716, 7.020656], [3.925962, 6.547248, 9.606687], [6.977012, 9.486199, 8.319168], [7.814884, 5.295859, 9.635633], [5.309682, 4.102255, 7.015859], [8.255121, 7.116704, 8.310279], [7.150041, 3.557874, 8.304108], [8.990125, 3.011516, 7.017772], [6.490898, 1.812745, 9.627863], [9.532925, 4.746645, 8.312801], [10.368714, 0.558511, 9.632075], [12.284606, 13.598056, 7.015809], [10.811327, 2.373224, 8.296362], [11.909702, 5.941445, 8.271463], [13.749675, 5.376786, 7.0], [11.271209, 4.197403, 9.599893], [14.292841, 7.115663, 8.290545], [3.041077, 2.916095, 9.608156], [0.546154, 1.732236, 7.015879], [3.482912, 4.734783, 8.286564], [2.387845, 1.169628, 8.288205], [4.229622, 0.633398, 7.011708], [6.153761, 13.669081, 9.622101], [4.77, 2.366661, 8.310993], [10.014997, 12.419455, 9.622346], [7.514052, 11.21853, 7.017311], [6.04166, 0.001339, 8.300512], [14.122929, 13.059491, 8.299298], [15.961762, 12.495358, 7.018783], [13.459994, 11.31013, 9.619629], [4.431439, 14.229011, 8.313013], [5.247309, 10.034493, 9.622938], [2.766877, 8.854535, 7.006201], [5.697734, 11.853425, 8.300347], [6.642618, 10.851052, 19.603048], [8.646632, 9.645445, 18.384214], [8.623746, 9.665306, 15.867742], [6.585391, 8.486839, 14.196607], [6.672054, 10.845628, 12.883933], [10.669538, 10.851317, 19.600471], [12.676632, 9.646065, 18.382003], [12.656348, 9.661645, 15.869023], [10.595902, 8.480554, 14.2008], [10.69271, 10.825406, 12.883154], [14.696583, 10.851248, 19.602778], [4.62102, 9.644404, 18.38467], [4.602488, 9.665495, 15.872301], [14.63421, 8.47935, 14.20631], [14.728948, 10.831885, 12.898624], [4.530106, 7.29352, 19.603848], [6.533635, 6.086373, 18.383425], [6.51383, 6.10486, 15.870383], [4.463031, 4.92236, 14.195633], [4.560801, 7.292843, 12.909954], [8.55377, 7.293154, 19.60428], [10.559476, 6.088261, 18.385464], [10.53578, 6.106726, 15.872925], [8.479228, 4.922457, 14.196355], [8.575659, 7.272595, 12.888965], [12.583218, 7.29375, 19.602112], [2.509253, 6.08966, 18.383611], [2.493157, 6.101347, 15.872819], [12.505922, 4.913987, 14.215118], [12.600859, 7.268609, 12.925713], [2.416224, 3.735842, 19.602362], [4.419249, 2.530981, 18.379577], [4.403503, 2.540333, 15.863486], [2.347472, 1.360198, 14.192666], [2.419763, 3.734649, 12.908486], [6.440404, 3.733958, 19.601283], [8.444987, 2.528093, 18.380724], [8.424252, 2.544263, 15.866747], [6.373375, 1.361669, 14.180686], [6.4499, 3.725117, 12.884471], [10.465944, 3.733034, 19.602903], [12.473479, 2.531407, 18.384805], [12.452602, 2.544976, 15.871422], [10.393867, 1.355917, 14.196483], [10.470808, 3.713464, 12.908835], [0.29861, 0.175463, 19.601821], [6.733556, 13.204465, 18.383506], [6.713447, 13.22053, 15.866997], [4.670453, 12.038822, 14.195025], [0.311648, 0.169901, 12.893954], [4.32876, 0.177857, 19.600266], [10.761023, 13.203198, 18.378694], [10.742493, 13.215765, 15.860922], [8.693643, 12.040494, 14.185233], [4.340966, 0.167678, 12.87339], [8.353457, 0.175844, 19.600021], [14.787349, 13.20133, 18.380572], [14.766034, 13.218205, 15.865616], [12.717324, 12.033937, 14.183991], [8.364938, 0.157226, 12.87714]]}}, "notes_on_the_results": {"warnings": ["One barrier is too near zero for this method to settle the type of alignment."]}, "run_times": ["r²SCAN+rVV10 relaxation of a free sheet in VASP, on 6×6 k-points (7 atoms): 570 s on 16 vCPUs (AMD EPYC).", "r²SCAN and HSE06 bands of a free sheet in VASP, on 10×10 k-points (7 atoms): 1,432 s on 16 vCPUs (AMD EPYC).", "r²SCAN bands of a free sheet with spin–orbit coupling in VASP, on 20×20 k-points (7 atoms): 1,313 s on 16 vCPUs (Intel Xeon).", "r²SCAN+rVV10 relaxation of a free sheet in VASP, on 8×8 k-points (5 atoms): 721 s on 16 vCPUs (AMD EPYC).", "r²SCAN and HSE06 bands of a free sheet in VASP, on 12×12 k-points (5 atoms): 525 s on 16 vCPUs (Intel Xeon).", "r²SCAN bands of a free sheet with spin–orbit coupling in VASP, on 24×24 k-points (5 atoms): 746 s on 16 vCPUs (AMD EPYC).", "r²SCAN+rVV10 search for the stack's spacing in VASP, on 2×2 k-points (102 atoms): 3,727 s on 60 vCPUs (AMD EPYC).", "r²SCAN+rVV10 relaxation of the stack in VASP, on 2×2 k-points, 2 runs (102 atoms): 2,788 to 5,416 s each on 60 vCPUs (AMD EPYC).", "r²SCAN+rVV10 energy and dipole of the stack in VASP, on 2×2 k-points (102 atoms): 2,148 s on 60 vCPUs (AMD EPYC).", "r²SCAN+rVV10 energy and dipole of the stack's lower sheet in VASP, on 2×2 k-points (42 atoms): 983 s on 60 vCPUs (AMD EPYC).", "r²SCAN+rVV10 energy and dipole of the stack's upper sheet in VASP, on 2×2 k-points (60 atoms): 1,068 s on 60 vCPUs (AMD EPYC)."]}